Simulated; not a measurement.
{"formula": "TiV", "space_group": "P2_1/m", "property": "plasma frequency and Fermi velocity", "method": {"name": "r²SCAN", "program": "The DFT code and BoltzTraP2 26.3.1", "known_error": "In our tests on 28 metals, its plasma frequencies missed the measured ones by 13% in the median and were mostly too high, most of all in the magnets Fe and FeSn, at 1.7 and 2.6 times the measured."}, "notes": ["BoltzTraP2 interpolated the bands from 2184 irreducible k-points. The sums over the Fermi surface are at 300 K, without spin–orbit coupling. The plasma frequency is Drude's, unscreened. All electrons are taken to have one mean free path λ, which isn't calculated. Correlations that make electrons heavier are left out.", "These are the figures of the magnetic order that is given, and can change much with that order.", "The remaining notes are on the crystal's structure and ground state.", "r²SCAN's large moments on V made several metals' volumes over 5% too large in our tests."], "caution": "The crystal's structure or ground state is in some doubt; see the notes after the results.", "structure": {"cell": {"a": 6.914, "b": 4.491, "c": 6.31, "beta": 103.6}, "sites": [["Ti", "2e", 0.0132, 0.25, 0.1329], ["Ti", "2e", 0.0019, 0.25, 0.6165], ["Ti", "2e", 0.6674, 0.25, 0.794], ["V", "2e", 0.3436, 0.25, 0.9512], ["V", "2e", 0.347, 0.25, 0.4633], ["V", "2e", 0.6661, 0.25, 0.2875]], "relaxed_in": "r²SCAN", "starting_structure": "a calculated one from the Open Quantum Materials Database"}, "values": {"plasma_frequency_eV": 2.4, "rms_fermi_velocity_1e5_m_per_s": 1.78, "resistivity_times_mean_free_path_1e-16_ohm_m2": 17.1, "lowest_plasma_frequency_eV": 1.92, "highest_plasma_frequency_eV": 2.85, "resistivity_times_mean_free_path_along_best_axis_1e-16_ohm_m2": 12.4, "resistivity_times_mean_free_path_along_worst_axis_1e-16_ohm_m2": 27.4}, "ground_state": {"method": "r²SCAN", "program": "dft", "energy_above_hull_meV_per_atom": 50, "magnetic_order": "antiferromagnetic"}, "notes_on_the_results": {"notes": ["The plasma frequency is 2.85 eV at 4° from c, 2.34 along b and 1.92 at 4° from the normal to the bc plane, with a root mean square of 2.40. On their own k-mesh, these sums have 1.10 states per eV and atom at the Fermi level.", "The resistivity times λ is 12.4 × 10⁻¹⁶ Ω m² at 2° from c, 17.1 along b and 27.4 at 2° from the normal to the bc plane, with a harmonic mean of 17.1.", "The remaining notes are on the crystal's structure and ground state.", "Only some starts reach its moments, and DFT often gives such a metal moments that the real one lacks, so this one's may not be real."]}, "run_times": {"this_property": ["r²SCAN single point with band energies, 11 runs (12 atoms, 448 k-points, spin-polarised): from 44 s (bands at 116 k-points) to 4.9 min (bands at 546 k-points) on 16 vCPUs, summing to 21 min.", "BoltzTraP2, band interpolation and Boltzmann transport, 4 runs (12 atoms, 26 bands): from 7 s (116 irreducible k-points) to 37 s (2,184 irreducible k-points) on 4 vCPUs (AMD EPYC), summing to 64 s.", "Together these used 5.7 vCPU-hours."]}}